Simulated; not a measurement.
{"formula": "TiPd", "space_group": "Pmma", "property": "pair of antisites", "of": {"defect": "Pd and Ti on each other's sites", "charge": 0}, "method": {"name": "r²SCAN supercell, relaxed in a fixed cell", "program": "dft", "known_error": "It wasn't checked against measurement; in seven tests a larger cell changed it by up to 0.34 eV, and may change it by more where the two atoms aren't neighbours or leave their sites."}, "notes": ["Those differ slightly, which adds to the error of any difference between the runs, and can by itself fail a check.", "Two nearby atoms of unlike elements, from among Pd and Ti, were exchanged in an antiferromagnetic supercell of 64 atoms that repeats every 10.6 Å, and all atoms were relaxed in the fixed cell.", "The remaining notes are on the crystal's structure and ground state.", "A real form can lie above another if it is made at high pressure or temperature. DFT can also misrank two forms, as r²SCAN puts rutile above anatase, and hcp Co above bcc.", "r²SCAN can give a metal moments that are too large, or that the real one lacks, and can choose the wrong order."], "caution": "The crystal's structure or ground state is in some doubt; see the notes after the results.", "structure": {"cell": {"a": 4.504, "b": 2.84, "c": 4.856}, "sites": [["Ti", "2e", 0.25, 0, 0.1931], ["Pd", "2f", 0.25, 0.5, 0.6824]], "relaxed_in": "r²SCAN", "starting_structure": "a calculated one from the Materials Project"}, "values": {"energy_to_exchange_two_nearby_atoms_eV": 1.0}, "ground_state": {"method": "r²SCAN", "program": "dft", "energy_above_hull_meV_per_atom": 6, "magnetic_order": "antiferromagnetic", "kind_of_order_is_decided_in_this_method": false}, "notes_on_the_results": {"notes": ["The cheapest pair is Pd–Ti (2.77 Å), whose exchange takes 1.00 eV.", "The mean distance to the atoms that were nearest to each site goes from 2.80 to 2.86 Å with Ti on Pd's site (7 Ti and 5 Pd, which end at 2.71 to 2.94 Å) and from 2.81 to 2.77 Å with Pd on Ti's site (5 Ti and 7 Pd, which end at 2.65 to 2.86 Å).", "The exchanged atoms' moments: Ti +1.0 μB, against −0.7 on its own site. Each is counted in a sphere whose size follows the atom's shortest bond, so part of a change can come from that. It has a net moment of 3.96 μB.", "A learned potential (PET-OMat) gave DFT its first guesses, and found no other low minimum by pushing the atoms around this pair, leaving aside any in which it goes back. Also relaxed: Pd–Ti (2.73 Å), 0.01 eV higher; Pd–Ti (2.86 Å), 0.16 eV higher.", "The remaining notes are on the crystal's structure and ground state.", "The crystal lies 6 meV per atom above another structure of this formula, one built by analogy in space group P31m.", "The magnetic order is undecided, since the lowest states are too close to rank with confidence."]}, "run_times": {"this_property": ["The learned potential PET-OMat, relaxations of a supercell with an antisite pair (64 atoms, 3 defect positions): 33 s on 16 vCPUs (AMD EPYC).", "r²SCAN relaxation in a fixed cell, with its SCF unconverged (64 atoms, 16 k-points, spin-polarised): 26 min on 16 vCPUs (AMD EPYC).", "r²SCAN relaxation in a fixed cell (64 atoms, 16 k-points, spin-polarised, 8 steps): 1.9 h on 32 vCPUs (AMD EPYC).", "r²SCAN single point, 10 runs (spin-polarised): from 16 s (8 atoms, 1,512 k-points) to 3.0 min (64 atoms, 16 k-points) on 16 vCPUs, summing to 21 min.", "r²SCAN single point (8 atoms, 128 k-points, spin-polarised): 10 s on 4 vCPUs (AMD EPYC).", "r²SCAN single point, 2 runs (64 atoms, 189 k-points, spin-polarised): 7.2 to 17 min each on 32 vCPUs.", "r²SCAN relaxation in a fixed cell, 3 runs (64 atoms, 16 k-points, spin-polarised): from 1.8 min (4 steps) to 4.4 min (5 steps) on 16 vCPUs (AMD EPYC), summing to 8.4 min.", "Together these used 89 vCPU-hours.", "Its runs, timed or not, include those on the perfect crystal."]}}